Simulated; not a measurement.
{"formula": "YCoS3", "space_group": "Pnma", "property": "band gap", "method": {"name": "HSE06, without phonons or spin–orbit coupling, but for the values that name the coupling", "program": "dft", "known_error": "In our tests on eight compounds of Cr, Fe, Co or Ni without moments, HSE06's gap was always wider than the measured one, by 0.5 to 2.3 eV, about as much as it lay above plain r²SCAN's."}, "notes": ["If this gap lies between the filled and the empty d levels of Co, HSE06 may overstate it, since in pyrite it sets such levels over 1 eV farther apart than GW does (Zhang and Jiang, 2021, Front. Chem. 9, 747972)."], "values": {"band_gap_eV": 0.98, "gap_type": "direct", "valence_top_at": "Γ", "conduction_bottom_at": "Γ", "least_direct_gap_eV": 0.98, "band_gap_with_spin_orbit_eV": 0.98}, "structure": {"cell": {"a": 7.581, "b": 3.602, "c": 12.431}, "sites": [["Y", "4c", 0.0882, 0.25, 0.1729], ["Co", "4c", 0.3322, 0.25, 0.9535], ["S", "4c", 0.1944, 0.25, 0.7899], ["S", "4c", 0.3412, 0.25, 0.5046], ["S", "4c", 0.5017, 0.25, 0.0996]], "relaxed_in": "r²SCAN", "starting_structure": "a guess, made by putting other elements into a known structure and scaling its cell"}, "ground_state": {"method": "r²SCAN", "program": "dft", "energy_above_hull_meV_per_atom": 69, "band_gap_eV": 0.41, "magnetic_order": "none"}, "notes_on_the_results": {"notes": ["Spin–orbit coupling doesn't change the gap in r²SCAN on this structure, and so is taken not to change HSE06's."]}, "run_times": {"this_property": ["HSE06 single point with band energies (20 atoms, 48 k-points, bands at 3 k-points): 55 s on 16 vCPUs (AMD EPYC).", "HSE06 single point (20 atoms, 48 k-points): 2.4 min on 16 vCPUs (AMD EPYC).", "r²SCAN+SOC single point with band energies (20 atoms, 48 k-points, with a search for the band edges over many further k-points): 26 s on 16 vCPUs (AMD EPYC).", "Together these used 59 vCPU-minutes.", "Of these, the runs added for a study of the band edges with spin–orbit coupling (methods run: r²SCAN+SOC) used 6.9 vCPU-minutes.", "A calculation may also rest on runs that weren't added for it."]}}